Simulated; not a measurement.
{"formula": "Ba2MnWO6", "space_group": "Fm-3m", "property": "vacancy", "of": {"defect": "O vacancy", "charge": 0}, "method": {"name": "r²SCAN+U (U = 1.7 eV on Mn and 3 eV on W) supercell, relaxed in a fixed cell", "program": "dft"}, "notes": ["It is in an antiferromagnetic supercell of 60 atoms that repeats every 10.1 Å.", "With a U, the energy of elemental O has a shift that is fitted to measured formation enthalpies.", "In the compound the chemical potential of O is at most its element's, and wherever it is lower, the vacancy costs less by as much.", "Only the neutral defect was calculated, though in a crystal with a gap a charged one may cost less.", "The values leave out spin–orbit coupling.", "The remaining notes are on the crystal's structure and ground state.", "In our tests on oxides of divalent Mn or Ni, the gap in r²SCAN with a U was mostly too narrow, by up to 1.8 eV.", "r²SCAN+U can choose the wrong magnetic order, or give one to a crystal that really has none."], "structure": {"cell": {"a": 8.222}, "sites": [["Ba", "8c", 0.25, 0.25, 0.25], ["Mn", "4a", 0, 0, 0], ["W", "4b", 0.5, 0.5, 0.5], ["O", "24e", 0.2656, 0, 0]], "relaxed_in": "r²SCAN+U (U = 1.7 eV on Mn and 3 eV on W)", "starting_structure": "a calculated one from the Materials Project"}, "values": {"formation_energy_with_its_atom_put_in_its_element_eV": 5.71, "element_as": "O₂'s fitted energy", "change_of_net_moment_muB": 2.0}, "ground_state": {"method": "r²SCAN+U", "program": "dft", "energy_above_hull_meV_per_atom": 0, "magnetic_order": "antiferromagnetic"}, "notes_on_the_results": {"notes": ["Relaxing moves the nearest atoms: 1 W by 0.01 Å outwards; 1 Mn by 0.06 Å outwards.", "The crystal's gap in r²SCAN+U is 2.43 eV, and the vacancy leaves 2.0 electrons in it, about 1.2 eV above the valence band. Further filled levels lie up to about 0.2 eV above the valence band.", "Taken as a simple anion's, the vacancy frees two electrons. A U can hold them on single atoms, so relaxations were started with them on chosen atoms, and with none chosen. In the lowest, they go partly to 1 W at 1.9 Å from the empty site. The moment within that atom's sphere is 0.5 μB, against 0.0 in the crystal. Of the three starts, two ended in that state. The start with none chosen ended with them on 1 W at 1.9 Å, 0.12 eV higher. Other placements may be lower.", "A learned potential (PET-OMat) gave DFT its first guess, and found no other low minimum by pushing the atoms around this vacancy."]}, "run_times": {"this_property": ["The learned potential PET-OMat, relaxations of a supercell with a vacancy (59 atoms, 1 defect position): 53 s on 16 vCPUs (AMD EPYC).", "r²SCAN+U single point, 2 runs (59 atoms, spin-polarised): 2.7 min (8 k-points) and 5.4 min (3×3×3 k-mesh) on 16 vCPUs.", "r²SCAN+U single point, 2 runs (20 atoms, spin-polarised): 45 s (24 k-points) and 96 s (81 k-points) on 4 vCPUs (Intel Xeon).", "r²SCAN+U relaxation in a fixed cell, with its SCF unconverged (59 atoms, 8 k-points, spin-polarised): 6.1 min on 16 vCPUs (AMD EPYC).", "r²SCAN+U relaxation in a fixed cell (59 atoms, 8 k-points, spin-polarised, 16 steps): 49 min on 32 vCPUs (Intel Xeon).", "r²SCAN+U relaxation in a fixed cell, 3 runs (8 k-points, spin-polarised): from 3.5 min (60 atoms, 4 steps) to 14 min (59 atoms, 10 steps) on 16 vCPUs (AMD EPYC), summing to 30 min.", "Together these used 39 vCPU-hours.", "Its runs, timed or not, include those on the perfect crystal, but not any shared ones behind its element's energy."]}}